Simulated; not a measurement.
{"formula": "Fr3PuF7", "space_group": "Cm", "property": "magnetic ground state among collinear orders", "method": {"name": "r²SCAN+U (U = 1 eV on Pu)", "program": "dft", "known_error": "Our tests don't give its error for the magnetic order of a compound of Np or Pu, and it can choose the wrong order, or give one to a crystal that really has none."}, "notes": ["The moments are spins alone, and a site's is that within a sphere whose radius is about 0.4 of its atom's shortest bond.", "The values with spin–orbit coupling rest on a further run, with no atom moved and the spins started along c. All the others leave it out. A small change in an actinide's spin doesn't show that the coupling matters little.", "Nearly all the compounds of Fr from which the hull is built are copies of like elements' compounds, so a missing competing phase is likelier than usual.", "The moments on plutonium are the spins alone, without the orbital moment, which opposes the spin and is usually as large or larger. The real moments on plutonium, and their order, may be quite different, or they may vanish.", "With spin–orbit coupling a gap in r²SCAN+U is usually too narrow, so it needn't be nearer the real one than the gap without."], "caution": "Some of these results are doubtful; see the notes after them.", "structure": {"cell": {"a": 10.23, "b": 9.258, "c": 7.651, "beta": 131.2}, "sites": [["Fr", "2a", 0, 0, 0], ["Fr", "4b", 0.0153, 0.2671, 0.5603], ["Pu", "2a", 0.5509, 0, 0.1032], ["F", "2a", 0.3674, 0, 0.1648], ["F", "2a", 0.7016, 0, 0.991], ["F", "2a", 0.8278, 0, 0.4553], ["F", "4b", 0.1161, 0.2813, 0.2666], ["F", "4b", 0.3844, 0.1551, 0.8159]], "relaxed_in": "r²SCAN+U (U = 1 eV on Pu)", "starting_structure": "a guess, made by putting other elements into another crystal's structure, with its cell estimated from like compounds, by learned potentials and a fit to DFT's volumes"}, "values": {"magnetic_order": "ferromagnetic", "kind_of_order_is_decided_in_this_method": false, "net_moment_μB_per_formula_unit": 4.0, "magnetisation_T": 0.17, "site_moments_μB": {"Pu": 3.52}, "with_spin_orbit": {"sizes_of_spin_moments_μB": {"Pu": 3.37}, "net_spin_moment_μB_per_formula_unit": 3.85}, "without_it_on_the_same_k_points": {"sizes_of_spin_moments_μB": {"Pu": 3.52}, "net_spin_moment_μB_per_formula_unit": 4.0}, "list_of_orders": [{"order": "spins opposed in all of the Pu–Pu pairs at 6.85 Å, all at 6.95 Å and all at 7.33 Å", "energy_meV_per_magnetic_atom": -0.1}, {"order": "spins opposed in none of the Pu–Pu pairs at 6.85 Å, all at 6.95 Å and all at 7.33 Å", "energy_meV_per_magnetic_atom": -0.1}, {"order": "spins opposed in all of the Pu–Pu pairs at 6.85 Å, all at 6.95 Å and none at 7.33 Å", "energy_meV_per_magnetic_atom": 0.0}, {"order": "spins opposed in all of the Pu–Pu pairs at 6.85 Å, none at 6.95 Å and all at 7.33 Å", "energy_meV_per_magnetic_atom": 0.0}, {"order": "parallel spins", "energy_meV_per_magnetic_atom": 0}]}, "ground_state": {"method": "r²SCAN+U", "program": "dft", "energy_above_hull_meV_per_atom": 0}, "notes_on_the_results": {"notes": ["By their coarse meshes of k-points, the list's energies can be several meV off.", "The lowest orders that were compared lie within 1 meV per magnetic atom of each other, so in this method the crystal would order only below about 10 K, if at all, unless other pairs of spins couple more strongly.", "The magnetic order is undecided, since the lowest states are too close to rank with confidence. One of them has opposed spins and no net moment, and the values are for another.", "This is the lowest state found from eight collinear starts. The list's distances and energies, per Pu, are from rougher runs with fewer k-points, on the structure relaxed from parallel spins. With the full k-points, and relaxed only where that promised a gain, the best other state lies within 0.1 meV per Pu of it. The list leaves out further states, from 0.0 up.", "An order of the f orbitals strains the crystal by up to 1.0% and shifts atoms by up to 0.10 Å, which is averaged out in the structure that is given.", "The electrons with a U may settle in several states, and this is the lowest that a search found in this cell. The orbitals with a U have less symmetry than the starting structure, and the atoms were free to follow. An order of f orbitals can distort a crystal far more here than it really does."]}}